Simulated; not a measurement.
{"formula": "Mg6ZnGa", "space_group": "Amm2", "property": "optical response and colour of a metal", "method": {"name": "r²SCAN", "program": "dft", "known_error": "In our tests on 21 metals, its reflectance near 633 nm missed the measured one by 4 percentage points in the median, but by 19 to 28 in copper, TiN and AuAl₂, and in an earlier test by 38 in VN."}, "notes": ["The spectrum is that of independent particles, without local fields or spin–orbit coupling. The free electrons' damping isn't calculated, but taken as 0.1 eV. The transitions between bands are smeared by 0.1 eV, and their lifetimes, which would smooth peaks and dips, are left out.", "A reflectance is a flat surface's at normal incidence, and the colour is that of its mirror reflection in daylight. They and ε are means over polarisations. The film is free-standing and has that mean ε, and the sunlight is AM1.5G. The sphere is far smaller than the wavelength, and a value for a range is a mean over photon energy.", "The lowest plasmon is taken as the first energy at which ε₁ rises through zero with an ε₂ under 2, or under 5 if that zero is sharp. The strongest peak of energy loss can lie far higher. Over 8 eV ε₁ often grazes zero, so the plasmon can be many eV wide, and another zero could have counted. Its energy hasn't been tested against measurement."], "structure": {"cell": {"a": 4.899, "b": 6.262, "c": 10.515}, "sites": [["Mg", "2a", 0, 0, 0.0005], ["Mg", "2a", 0, 0, 0.5], ["Mg", "4d", 0, 0.2483, 0.2436], ["Mg", "4e", 0.5, 0.2501, 0.4166], ["Zn", "2b", 0.5, 0, 0.1649], ["Ga", "2b", 0.5, 0, 0.6657]], "relaxed_in": "r²SCAN", "starting_structure": "a calculated one from the Alexandria database"}, "values": {"unscreened_plasma_energy_of_free_electrons_eV": 6.42, "least_unscreened_plasma_energy_over_polarisations_eV": 6.31, "polarisation_of_plasmon_and_onset": "none, as they are those of the mean ε", "lowest_plasmon_eV": 11.75, "interband_onset_eV": null, "reflectance_percent": {"450 nm": 88, "550 nm": 87, "633 nm": 86, "650 nm": 86}, "permittivity_at_633_nm": {"ε1": -35, "ε2": 19}, "interband_ε2": {"0.5 eV": 166, "0.75 eV": 109, "1 eV": 76, "1.25 eV": 58, "1.5 eV": 36, "2 eV": 17, "3 eV": 4.3, "5 eV": 0.79}, "plasmonic_quality_−ε1/ε2_at_633_nm": 1.9, "colour_CIELAB": {"L*": 95, "a*": 0, "b*": -1, "C*": 1}, "sunlight_absorbed_by_an_opaque_piece_percent": 14, "daylight_through_a_10_nm_film_percent": 16, "width_of_hyperbolic_range_eV": 0.0, "absorption_of_a_small_sphere_in_water_um2_per_um3": {"400 to 700 nm": 5.0, "700 to 1350 nm": 1.5}, "mean_interband_ε2_from_800_to_2500_nm": 85}, "ground_state": {"method": "r²SCAN", "program": "dft", "energy_above_hull_meV_per_atom": 73, "magnetic_order": "none"}, "notes_on_the_results": {"notes": ["The free electrons' plasma energy is 6.42 eV (6.6 along a, 6.4 along b and 6.3 along c). With the transitions between bands, the lowest plasmon lies at 11.75 eV, where the mean ε₁ rises through zero and ε₂, with the free electrons' part, is 0.14.", "The mean ε₂ of the transitions between bands is already over 1 at 0.3 eV, the lowest energy that is looked at, so no onset is given. But it falls under 1 higher up. Counting only energies below 5 eV, it stays there longest from 4.69 eV, and that stretch lasts up to 20 eV, as far as is looked. A clear window, in which it stays under 1 just above the plasmon, is looked for only where the plasmon lies under 5 eV.", "At 633 nm, depending on the polarisation, it reflects 87% along a, 84% along b and 87% along c, a contrast of 3 points.", "The absorption of a small sphere of it in water has no strong, clear peak between 0.5 and 5 eV, but rises to 156 μm² per μm³ by 5 eV. The sphere's plasmon needs ε₁ near −3.5 and a small ε₂."]}, "run_times": {"this_property": ["r²SCAN single point with independent-particle optics (8 atoms, 360 k-points, 180-point k-mesh for the optics, 94 bands, k·p interpolation between the k-points): 64 s on 4 vCPUs (AMD EPYC)."]}}